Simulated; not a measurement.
{"formula": "Na3AlF6", "space_group": "P2_1/c", "property": "relaxed structure and ground state", "method": {"name": "revPBE+D3", "program": "dft", "in_general": "The crystal is relaxed with density functional theory in a plane-wave PAW code, using revPBE+D3, with spin. That is revPBE, a GGA functional, with the D3(BJ) correction for dispersion forces. DFT starts from a learned potential's guess (PET-MAD or PET-OMat) where that lies near the starting structure, and from the starting structure too where the guess goes far. A few collinear magnetic orders are tried wherever a moment survives, and the relaxation keeps the starting symmetry unless such an order lowers it. All this is at 0 K, for perfectly ordered crystals, without zero-point energy, spin–orbit coupling or a Hubbard U."}, "values": {"volume_Å3_per_atom": 12.13, "density_g_per_cm3": 2.87, "formation_energy_eV_per_atom": -3.121, "band_gap_eV": 7.08, "least_direct_gap_eV": 7.13, "magnetic_order": "none"}, "structure": {"cell": {"a": 5.454, "b": 5.668, "c": 9.544, "beta": 124.66}, "sites": [["Na", "2a", 0, 0, 0], ["Na", "4e", 0.2324, 0.0553, 0.7473], ["Al", "2d", 0.5, 0, 0.5], ["F", "4e", 0.1769, 0.1734, 0.4514], ["F", "4e", 0.2725, 0.7297, 0.435], ["F", "4e", 0.3884, 0.0464, 0.2805]], "relaxed_in": "revPBE+D3", "starting_structure": "a measured one from the Crystallography Open Database", "before_relaxation": {"space_group": "P2_1/c", "cell": {"a": 5.405, "b": 5.593, "c": 9.448, "beta": 124.71}, "sites": [["Na", "2a", 0, 0, 0], ["Na", "4e", 0.2344, 0.052, 0.7482], ["Al", "2d", 0.5, 0, 0.5], ["F", "4e", 0.1785, 0.1765, 0.453], ["F", "4e", 0.2715, 0.7285, 0.4362], ["F", "4e", 0.3848, 0.0436, 0.2818]]}}, "measured": ["Measured at an unlisted temperature: a = 5.405 Å, b = 5.593 Å, c = 9.448 Å and β = 124.71° (Ross et al., Journal of Solid State Chemistry, 2003; COD 9012281). The relaxed volume is 3.4% larger. In the measured cell, the relaxed fractional coordinates put every atom within 0.04 Å of its measured place."], "notes_on_the_results": {"notes": ["Relaxed Na₃AlF₆: space group P2_1/c, 20 atoms in the primitive cell, 12.13 Å³ per atom, 2.87 g/cm³", "Neighbours: Na1 has 6 F (2 at 2.25, 2 at 2.30 and 2 at 2.31 Å) [NaF₆ octahedron, angles 86 to 94°]. Na2 has 8 F at 2.30 to 2.85 Å [1 more F at 3.29 Å]. Al has 6 F (2 at 1.83 and 4 at 1.84 Å) [AlF₆ octahedron]. F1 has 1 Al at 1.83 Å and 4 Na (2 at 2.25 to 2.33 and 2 at 2.63 to 2.75 Å). F2 has 1 Al at 1.84 Å and 4 Na at 2.31 to 2.85 Å. F3 has 1 Al at 1.84 Å and 3 Na (2 at 2.30 and 1 at 2.37 Å). The shortest Na–Na distance is 3.18 Å and Na–Al 3.21 Å.", "Formation energy: −3.121 eV per atom, from bcc Na (space group Im-3m), fcc Al (space group Fm-3m) and F₂ molecules.", "Magnetism: no moments survive from a start with parallel spins.", "Band gap (revPBE+D3): 7.08 eV, indirect, from the zone-boundary point k = (0.5, 0, 0) to Γ. The least direct gap is 7.13 eV, at Γ. Here k is in the reciprocal axes of the conventional cell."]}, "run_times": {"this_calculation": ["revPBE+D3 single point, 2 runs (20 atoms): 8 s (160 k-points) and 10 s (36 k-points, spin-polarised) on 4 vCPUs (AMD EPYC).", "revPBE+D3 relaxation (20 atoms, 36 k-points, 6 steps): 22 s on 4 vCPUs (AMD EPYC).", "revPBE+D3 single point with band energies (20 atoms, 36 k-points, bands at 91 k-points): 16 s on 16 vCPUs (Intel Xeon).", "revPBE+D3 single point with band energies (20 atoms, 36 k-points, bands at 27 k-points): 6 s on 4 vCPUs (AMD EPYC).", "s-dftd3, D3 dispersion energies at several volumes (20 atoms): 1 s on 4 vCPUs (AMD EPYC).", "Together these used 7.4 vCPU-minutes."]}}